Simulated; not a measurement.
{"material": "amorphous Si₃N₄", "defect": "Ce in place of Si", "method": "These results are calculated by density functional theory, in the hybrid HSE06 unless a key names another functional. The film is modelled by 6 periodic cells, with no surface, which were chosen from 32 for a low energy, a wide gap and few dangling bonds. First learned NEP potentials quenched them from the melt at about 20 K/ps and a chosen density, with springs against gas molecules, and the learned PET-MAD-S 1.6 annealed those. r²SCAN then aged each by keeping whichever of over 100 local disturbances lowered it, and r²SCAN+rVV10 relaxed it to zero stress. Plain r²SCAN then relaxed its atoms once more. Each site is a random Si atom of a cell. The film only relaxes about the defect, and isn't melted or annealed with it, so an impurity that was there during growth may be bonded otherwise. Our plane-wave PAW DFT code relaxed each charge at fixed volume and spin, first in r²SCAN (500 eV) from distorted starts and from the neighbouring charges' structures, and then in HSE06 (450 eV) from the best of those, at Γ. Spin–orbit coupling and zero-point motion are left out. Charged cells have Kumagai and Oba's correction, and vertical levels that of Gake et al., both in our own code, with the film's dielectric constants from perturbation theory in r²SCAN, at Γ in one to three of its cells.", "known_error": "In our tests, mostly on vacancies, H and main-group guests in oxides and nitrides, a site's thermodynamic level in HSE06 moved by 0.05 eV in VASP at the same structures (root mean square), by 0.2 in a cell four times as large, and by 0.2 with 60% more starts, which moved a mean of six sites by 0.1. Most hardly moved, and a few by 1 eV or more. Those starts moved HSE06's vertical levels by 0.4 eV, and formation energies in both HSE06 and r²SCAN by 0.2, apart from two sites in Si₃N₄. Where we compared them, HSE06's gaps of such cells lay from about 1.5 eV under measured ones (SiO₂ and AlN) to about 1 over (Nb₂O₅), so whether a level near an edge is in a real film's gap isn't settled.", "check_against_measurements": "We found no measured level of an identified defect in an amorphous nitride. In HSE06, eleven vertical levels in amorphous oxides were 0.9 eV from measured absorption, photoemission and detrapping energies (root mean square), which misses our bar of 0.6, though an absorption also has the attraction that these leave out. The error in a change was 1.2 eV, against 2.1 for predicting none. HSE06's thermodynamic levels in two silicate glasses failed against redox potentials in melts: under 80% of pairs were in order, and changes were worse than predicting none. A melt compensates each charge and these cells don't, and the errors follow the defect's charge, by about 1 eV for each unit.", "definitions": "A level is the Fermi level at which two relaxed charges are equal in energy, whatever barrier lies between them. A vertical level keeps the atoms of its first charge, and has no attraction between electron and hole. Each method's edges are its own highest filled and lowest empty levels of the same cell with nothing added. They can be tail states, and they and the film's own traps can lie on the miscoordinated atoms that a fast quench leaves. U is the level at which a charge gains an electron less that at which it loses one. It is given only at sites where every carrier is on or beside the defect, and the spin on the Ce changes in both steps with no bond between anions made or broken, so its mean needn't be the difference of the mean levels. A carrier counts as spread if under about half of it lies in a sphere of 15 atoms' volume. So small a cell can't hold a shallow, hydrogen-like state. A state with no unpaired electron is spin-restricted. Each method has its own state of each charge, which is the lowest that it found, except that one with a spread carrier has to be 0.7 eV lower to count, and one with a carrier trapped elsewhere 0.5 eV. Charges that weren't tried can be lower, as the film itself can trap further carriers. A bond is any contact within 0.45 Å of the covalent radii's sum that no third atom bridges at over 80°. Formation energies have the Fermi level at the method's own valence edge, and exchange atoms with fcc Ce and Si. They leave out what the glass itself gained, where undoing the defect shows a gain. If the Ce held all the change, its formal valence would be the charge plus 4. An atom's spin or share is that in its Voronoi cell.", "charges_tried": ["+1", "0", "−1"], "site": "5 of 6", "place_angstrom": [9.61, 6.15, 8.97], "bonds_of_the_Si_that_was_there_in_r2scan": "N at 1.73, N at 1.73, N at 1.76, N at 1.81 Å", "the_host_cells_atoms_by_number_of_bonds_in_r2scan": {"N": {"3": 62, "4": 2}, "Si": {"4": 46, "5": 2}}, "structure_before_relaxing_made_from_the_r2scan_host": {"lattice_angstrom": [[10.525, -0.231, 0.111], [-0.231, 10.888, -0.115], [0.111, -0.115, 10.634]], "positions_angstrom": {"N1": [6.14, 2.13, 5.63], "N2": [4.15, 8.65, 9.41], "N3": [0.0, 9.87, 6.11], "N4": [9.1, 1.1, 1.69], "N5": [2.66, 4.14, 2.03], "N6": [0.7, 3.73, 5.88], "N7": [0.6, 5.98, 2.21], "N8": [2.1, 9.37, 7.78], "N9": [10.3, 8.04, 4.06], "N10": [5.44, 8.87, 4.57], "N11": [0.12, 5.37, 7.87], "N12": [2.52, 6.54, 8.42], "N13": [10.25, 6.74, 10.46], "N14": [2.95, 8.1, 3.12], "N15": [2.86, 10.4, 5.28], "N16": [4.92, 2.4, 8.09], "N17": [0.61, 7.28, 6.35], "N18": [9.26, -0.08, 9.71], "N19": [9.66, 2.34, 9.97], "N20": [4.09, 3.38, 10.2], "N21": [3.01, 10.22, 1.38], "N22": [3.93, 6.18, 0.25], "N23": [1.98, 7.76, 0.43], "N24": [7.97, 9.68, 3.12], "N25": [8.22, 8.2, 5.68], "N26": [0.35, 0.19, 3.72], "N27": [6.12, 10.61, 1.55], "N28": [1.26, 1.12, 6.49], "N29": [5.15, 4.62, 6.05], "N30": [10.47, 2.83, 3.38], "N31": [7.03, 5.16, 3.85], "N32": [1.1, 1.26, 0.99], "N33": [8.49, 5.02, 9.68], "N34": [3.44, 2.35, 5.84], "N35": [2.41, 1.85, 3.49], "N36": [1.78, 5.57, 4.56], "N37": [8.13, 8.81, 0.47], "N38": [6.83, 9.54, 8.66], "N39": [6.42, 5.4, 0.99], "N40": [5.69, 7.95, 1.97], "N41": [5.95, 7.3, 7.39], "N42": [8.55, 3.98, 1.61], "N43": [3.24, 7.78, 5.89], "N44": [8.38, 3.35, 5.62], "N45": [6.32, 7.19, 10.03], "N46": [8.67, 6.76, 2.26], "N47": [4.72, 10.14, 7.23], "N48": [7.15, 2.58, 10.06], "N49": [4.84, 0.74, 3.73], "N50": [4.03, 1.66, 1.36], "N51": [7.44, 1.88, 3.26], "N52": [3.21, 0.65, 9.47], "N53": [7.64, 5.71, 6.67], "N54": [7.04, 10.66, 5.75], "N55": [5.97, 4.81, 8.76], "N56": [2.23, 3.36, 8.13], "N57": [9.67, 5.49, 4.77], "N58": [7.55, 1.21, 7.78], "N59": [4.93, 3.42, 3.47], "N60": [4.44, 6.27, 3.86], "N61": [1.66, 4.91, 10.36], "N62": [8.75, 7.65, 8.43], "N63": [0.15, 9.09, 1.59], "N64": [9.34, 1.27, 5.51], "Si65": [6.0, 5.54, 7.22], "Si66": [1.6, 10.38, 6.49], "Si67": [8.34, 9.19, 9.41], "Si68": [9.95, 9.41, 3.14], "Si69": [3.11, 4.68, 0.42], "Si70": [2.07, 8.8, 1.75], "Si71": [3.39, 1.04, 4.69], "Si72": [2.76, 0.76, 0.57], "Si73": [5.68, 3.25, 9.38], "Si74": [6.94, 5.61, 9.91], "Si75": [6.44, 10.62, 7.35], "Si76": [1.4, 4.75, 3.05], "Si77": [4.68, 0.23, 2.08], "Si78": [8.56, 3.54, 10.53], "Si79": [7.62, 5.35, 2.2], "Si80": [7.73, 0.42, 2.46], "Si81": [8.31, 1.43, 9.26], "Si82": [0.03, 0.45, 5.46], "Si83": [3.52, 10.02, 8.53], "Si84": [10.05, 1.04, 0.24], "Si85": [0.92, 6.4, 0.55], "Si86": [4.72, 7.88, 3.34], "Si87": [3.43, 2.38, 8.95], "Si88": [5.4, 6.75, 0.8], "Si89": [5.9, 2.08, 3.99], "Si90": [7.67, 7.37, 7.05], "Si91": [4.92, 2.91, 6.47], "Si92": [7.75, 1.63, 6.09], "Si93": [7.14, 9.31, 4.81], "Si94": [3.21, 7.25, 9.87], "Si95": [9.91, 2.84, 5.18], "Si96": [3.59, 2.8, 2.58], "Si97": [9.41, 7.81, 1.01], "Si98": [4.15, 9.3, 5.74], "Si99": [8.1, 4.95, 5.23], "Si100": [0.47, 5.53, 5.91], "Si101": [5.34, 4.91, 4.3], "Si102": [8.87, 2.61, 2.54], "Si103": [2.08, 7.7, 7.17], "Si104": [0.91, 1.52, 2.78], "Si105": [9.96, 6.51, 3.39], "Si106": [2.89, 6.87, 4.43], "Si107": [6.92, 9.07, 1.65], "Si108": [1.61, 4.97, 8.63], "Si109": [10.02, 8.13, 5.72], "Si110": [5.72, 8.21, 8.82], "Si111": [1.89, 2.71, 6.55], "Ce112": [9.61, 6.15, 8.97]}}, "gap_in_hse06_ev": 4.1, "gap_in_r2scan_ev": 3.12, "levels": [{"charges": "+1/0", "above_valence_edge_in_hse06_ev": 0.48, "below_conduction_edge_in_hse06_ev": 3.63, "above_valence_edge_in_r2scan_ev": -0.02, "notes_on_hse06": ["Here the spin changes on the atoms beside the Ce, and hardly on the Ce itself."]}, {"charges": "0/−1", "above_valence_edge_in_hse06_ev": 2.63, "below_conduction_edge_in_hse06_ev": 1.48, "above_valence_edge_in_r2scan_ev": 2.34}], "vertical_levels": [{"from_charge": "+1", "to_charge": "0", "above_valence_edge_in_hse06_ev": 1.51, "below_conduction_edge_in_hse06_ev": 2.6}, {"from_charge": "0", "to_charge": "−1", "above_valence_edge_in_hse06_ev": 3.4, "below_conduction_edge_in_hse06_ev": 0.7}, {"from_charge": "−1", "to_charge": "0", "above_valence_edge_in_hse06_ev": 1.88, "below_conduction_edge_in_hse06_ev": 2.23}], "states_in_hse06": [{"charge": "+1", "unpaired_electrons": 1, "carriers": "on or beside the defect", "lowest_of_the_charges_tried_at_fermi_levels": "below 0.48 eV", "formation_energy_in_r2scan_ev": -0.29, "correction_included_in_hse06_ev": 0.46, "bonds_of_the_added_Ce": "N at 2.12, N at 2.13, N at 2.20, N at 2.26, N at 2.58, N at 2.67 Å", "atoms_with_most_spin": [{"atom": "N11", "spin": 0.49, "from_the_added_atom_angstrom": 2.3, "bonds": "Si at 1.72, Si at 1.76, Ce at 2.26 Å"}, {"atom": "N6", "spin": 0.34, "from_the_added_atom_angstrom": 4.2, "bonds": "Si at 1.69, Si at 1.72, Si at 1.88 Å"}], "other_minima": [{"uncorrected_energy_over_this_in_hse06_ev": 0.15, "unpaired_electrons": 1}], "unpaired_electrons_tried_in_either_method": [1], "starts": {"HSE06": 3, "r²SCAN": 14}, "largest_force_ev_per_angstrom": 0.043, "relaxed_positions_of_atoms_that_moved_over_0.15_angstrom": {"N6": [0.81, 3.61, 5.75], "N11": [0.57, 4.97, 7.4], "N38": [6.65, 9.68, 8.81], "N53": [7.75, 5.82, 6.76], "N56": [2.35, 3.23, 8.11], "N62": [8.63, 8.08, 8.28], "Si67": [8.23, 9.34, 9.43], "Si90": [7.58, 7.55, 6.99], "Si100": [0.61, 5.48, 5.72], "Si108": [1.86, 4.84, 8.54], "Ce112": [9.7, 6.17, 8.56]}}, {"charge": "0", "unpaired_electrons": 0, "lowest_of_the_charges_tried_at_fermi_levels": "above 0.48 eV and below 2.63 eV", "formation_energy_in_r2scan_ev": -0.31, "bonds_of_the_added_Ce": "N at 2.10, N at 2.15, N at 2.17, N at 2.25, N at 2.57, N at 2.68 Å", "unpaired_electrons_tried_in_either_method": [0], "starts": {"HSE06": 1, "r²SCAN": 6}, "largest_force_ev_per_angstrom": 0.044, "relaxed_positions_of_atoms_that_moved_over_0.15_angstrom": {"N6": [0.85, 3.58, 5.64], "N11": [0.53, 5.07, 7.51], "N25": [8.17, 8.18, 5.53], "N33": [8.43, 4.94, 9.79], "N38": [6.64, 9.7, 8.82], "N53": [7.73, 5.81, 6.76], "N56": [2.34, 3.25, 8.09], "N62": [8.62, 8.11, 8.26], "Si67": [8.23, 9.34, 9.42], "Si90": [7.59, 7.55, 6.99], "Si100": [0.62, 5.41, 5.78], "Si108": [1.82, 4.86, 8.54], "Ce112": [9.71, 6.16, 8.54]}}, {"charge": "−1", "unpaired_electrons": 1, "carriers": "on or beside the defect", "lowest_of_the_charges_tried_at_fermi_levels": "above 2.63 eV", "formation_energy_in_r2scan_ev": 2.03, "correction_included_in_hse06_ev": -0.06, "bonds_of_the_added_Ce": "N at 2.21, N at 2.23, N at 2.23, N at 2.35, N at 2.62, N at 2.68 Å", "atoms_with_most_spin": [{"atom": "Ce112", "spin": 0.97}], "unpaired_electrons_tried_in_either_method": [1], "starts": {"HSE06": 1, "r²SCAN": 8}, "largest_force_ev_per_angstrom": 0.03, "relaxed_positions_of_atoms_that_moved_over_0.15_angstrom": {"N6": [0.89, 3.55, 5.57], "N11": [0.63, 5.03, 7.43], "N25": [8.17, 8.17, 5.5], "N33": [8.39, 4.92, 9.85], "N38": [6.61, 9.74, 8.86], "N44": [8.48, 3.39, 5.73], "N56": [2.36, 3.23, 8.1], "N62": [8.59, 8.2, 8.2], "Si67": [8.22, 9.35, 9.41], "Si78": [8.47, 3.5, 10.65], "Si90": [7.58, 7.57, 6.98], "Si100": [0.66, 5.41, 5.77], "Si108": [1.85, 4.87, 8.52], "Ce112": [9.68, 6.14, 8.49]}}]}